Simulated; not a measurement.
{"formula": "KUWO6", "space_group": "Imma", "property": "magnetic ground state among collinear orders", "method": {"name": "r²SCAN+U (U = 1 eV on uranium and 3 eV on W)", "program": "dft", "known_error": "On oxides and halides of Ce and uranium we have tested it on only two measured magnets, which are too few to give its error."}, "notes": ["The moments are spins alone, and a site's is that within a sphere whose radius is about 0.4 of its atom's shortest bond.", "The values with spin–orbit coupling rest on a further run, with no atom moved and the spins started along c. All the others leave it out. A small change in an actinide's spin doesn't show that the coupling matters little.", "The moments on uranium are the spins alone, without the orbital moment, which opposes the spin and is usually as large or larger. The real moments on uranium, and their order, may be quite different, or they may vanish.", "In our tests on UO₂, CeO₂ and CeF₃, the gap in r²SCAN+U was about 1 to 3 eV too narrow (against the measured gaps in Chen and Kaltsoyannis, J. Phys. Chem. C 126, 11426, 2022; Lukens et al., Chemical Science, 2023; and Itoh et al., Journal of Luminescence, 2009).", "With spin–orbit coupling a gap in r²SCAN+U is usually too narrow, so it needn't be nearer the real one than the gap without."], "caution": "Some of these results are doubtful; see the notes after them.", "structure": {"cell": {"a": 7.398, "b": 7.738, "c": 10.869}, "sites": [["K", "4e", 0, 0.25, 0.6509], ["U", "4a", 0, 0, 0], ["W", "4c", 0.25, 0.25, 0.25], ["O", "4e", 0, 0.25, 0.2947], ["O", "4e", 0, 0.25, 0.9191], ["O", "16j", 0.205, 0.074, 0.131]], "relaxed_in": "r²SCAN+U (U = 1 eV on uranium and 3 eV on W)", "starting_structure": "a calculated one from the Alexandria database"}, "values": {"magnetic_order": "antiferromagnetic", "kind_of_order_is_decided_in_this_method": true, "net_moment_μB_per_formula_unit": 0.0, "site_moments_μB": {"U": [0.9, -0.9]}, "with_spin_orbit": {"sizes_of_spin_moments_μB": {"U": 0.83}}, "without_it_on_the_same_k_points": {"sizes_of_spin_moments_μB": {"U": 0.9}}, "list_of_orders": [{"order": "the ground state's order (spins opposed in all of the U–U pairs at 3.87 Å, none at 6.57 Å and none at 7.40 Å)", "energy_meV_per_magnetic_atom": -3.7}, {"order": "spins opposed in all of the U–U pairs at 3.87 Å, half at 6.57 Å and all at 7.40 Å", "energy_meV_per_magnetic_atom": -3.4}, {"order": "spins opposed in all of the U–U pairs at 3.87 Å, all at 6.57 Å and none at 7.40 Å", "energy_meV_per_magnetic_atom": -3.1}, {"order": "spins opposed in half of the U–U pairs at 3.87 Å, half at 6.57 Å and none at 7.40 Å", "energy_meV_per_magnetic_atom": -1.8}, {"order": "parallel spins", "energy_meV_per_magnetic_atom": 0}]}, "ground_state": {"method": "r²SCAN+U", "program": "dft", "energy_above_hull_meV_per_atom": 60}, "notes_on_the_results": {"notes": ["By their coarse meshes of k-points, the list's energies can be several meV off.", "Spins are opposed in all of the U–U pairs at 3.87 Å. The spins form alternating (010) layers, 3.9 Å apart.", "This is the lowest state found from nine collinear starts. The list's distances and energies, per U, are from rougher runs with fewer k-points, on the structure relaxed from parallel spins. With the full k-points, and relaxed only where that promised a gain, this state lies 3.7 meV per U below parallel spins. Relaxing this order promised next to no gain, so its structure is the one to which the parallel start relaxed. The list leaves out further states, from −1.8 up.", "The electrons with a U may settle in several states, and this is the lowest that a search found in this cell.", "The ground state's band edges weren't searched for again with spin–orbit coupling, so its gap with that may be too wide."]}}